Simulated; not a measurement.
{"material": "amorphous Ga₀.₈Ta₀.₂O₁.₇ on InAs", "family": "amorphous insulators on silicon, germanium and other cubic channels", "design": {"channel": "InAs", "host": "Ga", "guest": "Ta", "share": 0.2, "nitrogen": 0}, "what": "one periodic stack of amorphous Ga₀.₈Ta₀.₂O₁.₇ and InAs(001), with two interfaces", "formula": "Ga51In48Ta13As40O121", "method": "A stack is periodic, with two abrupt interfaces on InAs(001), and has no native oxide, interlayer, hydrogen or fixed charge. Both of the channel's faces end in In. The insulator has just enough extra anions to take the electrons of the faces' cut bonds. The insulator was melted and quenched between the faces by the learned potential PET-MAD, with every mass set to 25 u, under restraints that keep the channel whole, its back bonds free of anions, the anions apart and the film unpolarised. Then r²SCAN relaxed it for up to about eight steps at one k-point, with the channel's inner planes held, and lined up the two sides by the potentials at their atoms. The insulator's edges are medians over 6 cells of the glass alone, which PET-MAD quenched and r²SCAN relaxed. They are from PBE0 with 1/ε∞ of exact exchange, in one snapshot of PET-MAD's zero-point and 300 K vibrations. The channel's edges are HSE06's at r²SCAN's lattice, with the valence edge raised as spin–orbit coupling raises r²SCAN's. The code is our DFT code, but for the channel's lattice and spin–orbit shift and the glass's ε∞, which are VASP's.", "check_against_measurements": {"summary": "This method failed its check, against internal photoemission from one group on 12 channels and photoemission from seven groups on silicon. Between channels, a change in the insulator's conduction edge over the channel's valence edge was 0.68 eV off (root mean square), where 0.5 was allowed and predicting no change gives 0.70. A change of insulator was 0.69 eV off for electrons, against 0.64, and 0.87 for holes, against 0.92. Without silica, both were about twice as far off as predicting no change. Against internal photoemission, the conduction edges of insulators other than silica lay 0.5 eV too low on silicon, on average, and 0.5 eV too high on germanium. Barriers for holes were 0.7 eV too high on average, and Al₂O₃'s and HfO₂'s on silicon 0.9 to 2.3 eV too high. Nine of the alloy channels weren't compared, SiGe among them. The channel's gap, which the barrier for electrons subtracts, is unchecked, as are the density, the permittivity and the bonds.", "properties": {}}, "caveats": ["The potential feels no long-range field, and it sets where the ions near the interface end up, and so the interface's dipole. Melting eight pairs again in r²SCAN moved their mean barriers by up to 0.7 eV, and the standard errors leave that out.", "A stack has a gap if r²SCAN gives it over 0.3 eV at its one k-point. The others are averaged in, and the mean is unsound if they are the majority.", "By our own rule, a cell is partly crystallised if its cations' strongest Bragg peak is over half a perfect crystal's. Glassy ones have 0.15 to 0.4 of it, and some lie between.", "The hybrid's gaps of these glasses can miss those of real films by about 2 eV either way. Silica's is 9.9 eV against a measured 8.9 (Afanas'ev and Stesmans, 2000)."], "this_stack": {"electron_barrier_ev": 1.5, "hole_barrier_ev": 3.738, "r2scan_gap_at_one_k_point_ev": 1.015}, "mean_of_all_stacks": {"electron_barrier_ev": 2.05, "hole_barrier_ev": 3.192, "percent_with_a_gap": 100.0}, "partly_crystallised": false, "strongest_bragg_peak_of_the_cations": 0.228, "mean_atom_of_the_channel_faces": {"bonds_to_insulator_anions": 2.562, "bonds_to_insulator_cations": 0.312, "bonds_along_the_face": 0.0, "share_with_under_four_bonds": 0.0}, "largest_force_left_ev_angstrom": 0.089, "quench_ps": 14.1, "structure_from_learned_potential": {"lattice_angstrom": [[12.219, 0.0, 0.0], [0.0, 12.219, 0.0], [0.0, 0.0, 33.539]], "sites_fractional": [["In", 0.0375, 0.0372, 0.4639], ["In", 0.2592, 0.2692, 0.443], ["In", 0.0504, 0.5619, 0.4617], ["In", 0.2679, 0.7622, 0.4449], ["In", 0.4878, 0.9826, 0.4503], ["In", 0.7704, 0.1854, 0.4725], ["In", 0.5143, 0.4806, 0.4537], ["In", 0.7137, 0.7314, 0.445], ["As", 0.1171, 0.3976, 0.4099], ["As", 0.3808, 0.1263, 0.4064], ["As", 0.1256, 0.889, 0.4094], ["As", 0.3839, 0.6135, 0.4086], ["As", 0.6498, 0.3527, 0.4167], ["As", 0.8916, 0.1238, 0.4106], ["As", 0.6165, 0.8745, 0.4021], ["As", 0.8834, 0.6278, 0.4131], ["In", 0.001, 0.2573, 0.3647], ["In", 0.2514, 0.0026, 0.3628], ["In", 0.0021, 0.7561, 0.3652], ["In", 0.2517, 0.5025, 0.3628], ["In", 0.5123, 0.2572, 0.3657], ["In", 0.7573, 0.0054, 0.3648], ["In", 0.4936, 0.7423, 0.3614], ["In", 0.7525, 0.4938, 0.3679], ["As", 0.125, 0.125, 0.3188], ["As", 0.375, 0.375, 0.3188], ["As", 0.125, 0.625, 0.3188], ["As", 0.375, 0.875, 0.3188], ["As", 0.625, 0.125, 0.3188], ["As", 0.875, 0.375, 0.3188], ["As", 0.625, 0.625, 0.3188], ["As", 0.875, 0.875, 0.3188], ["In", 0.0, 0.0, 0.2732], ["In", 0.25, 0.25, 0.2732], ["In", 0.0, 0.5, 0.2732], ["In", 0.25, 0.75, 0.2732], ["In", 0.5, 0.0, 0.2732], ["In", 0.75, 0.25, 0.2732], ["In", 0.5, 0.5, 0.2732], ["In", 0.75, 0.75, 0.2732], ["As", 0.125, 0.375, 0.2277], ["As", 0.375, 0.125, 0.2277], ["As", 0.125, 0.875, 0.2277], ["As", 0.375, 0.625, 0.2277], ["As", 0.625, 0.375, 0.2277], ["As", 0.875, 0.125, 0.2277], ["As", 0.625, 0.875, 0.2277], ["As", 0.875, 0.625, 0.2277], ["In", 0.0, 0.25, 0.1822], ["In", 0.25, 0.0, 0.1822], ["In", 0.0, 0.75, 0.1822], ["In", 0.25, 0.5, 0.1822], ["In", 0.5, 0.25, 0.1822], ["In", 0.75, 0.0, 0.1822], ["In", 0.5, 0.75, 0.1822], ["In", 0.75, 0.5, 0.1822], ["As", 0.125, 0.125, 0.1366], ["As", 0.375, 0.375, 0.1366], ["As", 0.125, 0.625, 0.1366], ["As", 0.375, 0.875, 0.1366], ["As", 0.625, 0.125, 0.1366], ["As", 0.875, 0.375, 0.1366], ["As", 0.625, 0.625, 0.1366], ["As", 0.875, 0.875, 0.1366], ["In", 0.9904, 0.0125, 0.09], ["In", 0.2528, 0.2429, 0.0922], ["In", 0.9916, 0.5074, 0.0922], ["In", 0.2502, 0.7534, 0.0905], ["In", 0.4985, 0.0016, 0.0919], ["In", 0.7397, 0.2596, 0.0893], ["In", 0.4995, 0.5008, 0.0911], ["In", 0.749, 0.7539, 0.0932], ["As", 0.1089, 0.3613, 0.0551], ["As", 0.3721, 0.1172, 0.0458], ["As", 0.1226, 0.8886, 0.0456], ["As", 0.3722, 0.6218, 0.0449], ["As", 0.6208, 0.3886, 0.0403], ["As", 0.8635, 0.1367, 0.0401], ["As", 0.6291, 0.88, 0.0477], ["As", 0.8576, 0.6242, 0.0484], ["In", 0.9653, 0.2935, 0.9999], ["In", 0.2424, 0.0013, 0.9947], ["In", 0.0053, 0.7398, 0.0118], ["In", 0.2228, 0.4933, 0.0111], ["In", 0.4693, 0.271, 0.0023], ["In", 0.7153, 0.0277, 0.9992], ["In", 0.5309, 0.7251, 0.0071], ["In", 0.7529, 0.507, 0.9881], ["Ga", 0.3659, 0.4272, 0.5224], ["O", 0.6668, 0.2745, 0.7985], ["O", 0.4183, 0.556, 0.9309], ["Ta", 0.3356, 0.2273, 0.6907], ["O", 0.2061, 0.14, 0.7052], ["O", 0.5947, 0.1415, 0.9832], ["Ga", 0.0782, 0.6474, 0.6906], ["Ga", 0.9504, 0.8285, 0.6095], ["Ta", 0.3188, 0.6305, 0.7189], ["Ta", 0.8293, 0.7694, 0.8382], ["O", 0.9649, 0.6871, 0.7207], ["O", 0.6102, 0.3779, 0.6838], ["O", 0.2719, 0.3604, 0.6791], ["O", 0.1542, 0.6842, 0.4828], ["Ta", 0.9996, 0.3309, 0.7787], ["O", 0.1806, 0.4114, 0.6019], ["O", 0.4312, 0.3919, 0.6186], ["O", 0.7605, 0.4073, 0.8587], ["Ga", 0.9431, 0.1775, 0.5423], ["O", 0.2339, 0.0658, 0.5617], ["O", 0.4445, 0.8379, 0.9725], ["O", 0.5725, 0.9189, 0.7014], ["Ta", 0.2094, 0.286, 0.9512], ["Ga", 0.926, 0.4226, 0.5292], ["Ga", 0.5615, 0.6293, 0.5256], ["O", 0.8655, 0.2942, 0.5172], ["O", 0.0286, 0.5235, 0.6615], ["O", 0.6561, 0.5562, 0.8014], ["O", 0.0714, 0.1327, 0.8714], ["O", 0.8677, 0.2785, 0.7533], ["O", 0.8395, 0.3391, 0.6722], ["O", 0.9312, 0.4048, 0.5905], ["O", 0.4155, 0.5436, 0.6888], ["Ga", 0.2277, 0.3738, 0.8505], ["O", 0.6685, 0.8009, 0.634], ["Ga", 0.4199, 0.2613, 0.7946], ["O", 0.0908, 0.5969, 0.9987], ["Ga", 0.7229, 0.6134, 0.7555], ["O", 0.4427, 0.9024, 0.8243], ["Ga", 0.1262, 0.4154, 0.685], ["Ga", 0.7807, 0.9675, 0.8961], ["Ga", 0.3054, 0.3209, 0.6035], ["O", 0.2539, 0.8081, 0.5426], ["Ga", 0.6027, 0.637, 0.8442], ["O", 0.8566, 0.2682, 0.9252], ["Ga", 0.6823, 0.0321, 0.7082], ["Ga", 0.6038, 0.0616, 0.5212], ["O", 0.3672, 0.3783, 0.4709], ["O", 0.9927, 0.4869, 0.8951], ["Ga", 0.9385, 0.777, 0.76], ["O", 0.1833, 0.5474, 0.7112], ["O", 0.583, 0.5792, 0.6307], ["Ta", 0.0128, 0.5499, 0.9464], ["O", 0.3132, 0.3515, 0.9881], ["O", 0.7556, 0.7808, 0.5022], ["O", 0.4702, 0.0035, 0.5145], ["O", 0.3743, 0.8623, 0.4763], ["O", 0.8534, 0.6022, 0.9456], ["O", 0.7828, 0.8118, 0.8992], ["O", 0.095, 0.9366, 0.5092], ["O", 0.7576, 0.4745, 0.7386], ["O", 0.0754, 0.2567, 0.5532], ["O", 0.6665, 0.0403, 0.7649], ["Ga", 0.154, 0.1669, 0.8229], ["O", 0.2429, 0.8838, 0.9449], ["Ga", 0.3065, 0.598, 0.8993], ["Ga", 0.9694, 0.1826, 0.9108], ["O", 0.3785, 0.2396, 0.7429], ["O", 0.0608, 0.9777, 0.818], ["O", 0.9189, 0.4443, 0.9802], ["O", 0.6665, 0.7773, 0.8315], ["O", 0.1548, 0.003, 0.6336], ["O", 0.293, 0.5094, 0.8515], ["O", 0.2515, 0.1407, 0.9614], ["O", 0.4714, 0.1914, 0.6683], ["Ta", 0.761, 0.3345, 0.7188], ["O", 0.8055, 0.7257, 0.7805], ["Ga", 0.2191, 0.0243, 0.743], ["Ta", 0.8326, 0.6867, 0.5339], ["Ga", 0.615, 0.2134, 0.6597], ["O", 0.7852, 0.918, 0.6964], ["O", 0.0573, 0.2222, 0.9538], ["O", 0.4828, 0.3962, 0.7946], ["O", 0.3248, 0.9401, 0.6649], ["O", 0.6018, 0.6276, 0.4723], ["Ga", 0.2084, 0.1929, 0.5334], ["Ga", 0.5511, 0.5077, 0.9135], ["Ga", 0.5773, 0.8874, 0.85], ["O", 0.6516, 0.0524, 0.47], ["O", 0.8597, 0.7126, 0.5942], ["O", 0.0404, 0.1669, 0.7819], ["Ga", 0.011, 0.9854, 0.8717], ["O", 0.3233, 0.7594, 0.8866], ["O", 0.1667, 0.1664, 0.4823], ["O", 0.0564, 0.6095, 0.5836], ["Ga", 0.112, 0.8343, 0.8251], ["O", 0.17, 0.6282, 0.9191], ["O", 0.0734, 0.3723, 0.7347], ["Ga", 0.7034, 0.1902, 0.5754], ["Ga", 0.69, 0.9467, 0.6161], ["O", 0.0087, 0.8376, 0.6609], ["O", 0.6611, 0.0104, 0.855], ["O", 0.5051, 0.4887, 0.5196], ["O", 0.6384, 0.6262, 0.8967], ["O", 0.8479, 0.6336, 0.8593], ["Ga", 0.3036, 0.0295, 0.6138], ["O", 0.0691, 0.2736, 0.6533], ["O", 0.6583, 0.0388, 0.5733], ["O", 0.8311, 0.1134, 0.8132], ["Ga", 0.7973, 0.3795, 0.6221], ["Ga", 0.8904, 0.4878, 0.8549], ["Ga", 0.9009, 0.0749, 0.6199], ["Ta", 0.6783, 0.1233, 0.8098], ["Ta", 0.5583, 0.1312, 0.927], ["O", 0.5288, 0.8273, 0.8961], ["O", 0.6603, 0.6599, 0.9756], ["Ta", 0.4021, 0.873, 0.9228], ["O", 0.9153, 0.0354, 0.9114], ["O", 0.5356, 0.4751, 0.8592], ["O", 0.9367, 0.4508, 0.8046], ["O", 0.2032, 0.7332, 0.6836], ["Ga", 0.1071, 0.1266, 0.662], ["O", 0.6889, 0.0144, 0.9366], ["O", 0.6439, 0.2098, 0.8889], ["O", 0.0716, 0.8433, 0.5796], ["O", 0.4687, 0.2461, 0.9394], ["Ga", 0.6754, 0.8081, 0.6906], ["O", 0.2901, 0.5384, 0.5431], ["Ga", 0.141, 0.7791, 0.9243], ["Ta", 0.3915, 0.8676, 0.5369], ["O", 0.4018, 0.9429, 0.5871], ["O", 0.872, 0.9197, 0.8483], ["Ga", 0.943, 0.9369, 0.6965], ["O", 0.2943, 0.2576, 0.8249], ["O", 0.8469, 0.1968, 0.5931], ["Ga", 0.7049, 0.657, 0.613], ["O", 0.6553, 0.2074, 0.5253], ["O", 0.4576, 0.6619, 0.8293], ["O", 0.0053, 0.0765, 0.5808], ["Ga", 0.0597, 0.3214, 0.6019], ["Ga", 0.1104, 0.7858, 0.5234], ["O", 0.4863, 0.7515, 0.5422], ["O", 0.096, 0.8594, 0.8801], ["O", 0.6667, 0.2946, 0.6143], ["O", 0.8431, 0.5412, 0.5167], ["O", 0.9033, 0.087, 0.5022], ["O", 0.4434, 0.0227, 0.916], ["Ga", 0.1766, 0.8801, 0.6698], ["O", 0.6579, 0.4227, 0.9393], ["O", 0.3708, 0.9917, 0.7425], ["O", 0.6633, 0.6776, 0.7125], ["Ga", 0.6335, 0.4101, 0.8212], ["O", 0.0127, 0.734, 0.9489], ["O", 0.2425, 0.3154, 0.8998], ["O", 0.1275, 0.4285, 0.958], ["Ga", 0.1087, 0.9809, 0.5623], ["O", 0.3183, 0.2924, 0.549], ["O", 0.4948, 0.1324, 0.8095], ["O", 0.9688, 0.7347, 0.5196], ["O", 0.9268, 0.9313, 0.7527], ["O", 0.3968, 0.7616, 0.7211], ["Ga", 0.7337, 0.3273, 0.9047], ["O", 0.2359, 0.7911, 0.8028], ["O", 0.6842, 0.1926, 0.7098], ["O", 0.2861, 0.1839, 0.6304], ["Ga", 0.424, 0.8992, 0.7026], ["Ga", 0.9482, 0.0437, 0.7894], ["O", 0.0637, 0.4683, 0.5158], ["O", 0.6821, 0.6438, 0.5595], ["Ga", 0.9501, 0.5558, 0.6147], ["Ta", 0.5127, 0.4694, 0.6554], ["O", 0.1205, 0.9387, 0.7179], ["O", 0.9858, 0.7599, 0.8124], ["O", 0.7996, 0.5336, 0.6261], ["Ga", 0.7413, 0.692, 0.9286], ["O", 0.6763, 0.0679, 0.6508], ["O", 0.3425, 0.5753, 0.7687], ["Ga", 0.1542, 0.5216, 0.559], ["O", 0.1013, 0.3234, 0.8257], ["O", 0.96, 0.0754, 0.6712], ["Ga", 0.3982, 0.0238, 0.7953], ["Ga", 0.3577, 0.7732, 0.8311], ["O", 0.2475, 0.0633, 0.7963], ["Ga", 0.412, 0.5191, 0.8146], ["O", 0.8426, 0.9393, 0.611]]}, "structure_after_r2scan": {"lattice_angstrom": [[12.219, 0.0, 0.0], [0.0, 12.219, 0.0], [0.0, 0.0, 33.539]], "sites_fractional": [["In", 0.0328, 0.037, 0.464], ["In", 0.2556, 0.2676, 0.4443], ["In", 0.042, 0.5622, 0.4648], ["In", 0.267, 0.7603, 0.4448], ["In", 0.4851, 0.984, 0.4513], ["In", 0.7665, 0.1836, 0.4733], ["In", 0.5097, 0.48, 0.4556], ["In", 0.7116, 0.7301, 0.4465], ["As", 0.1133, 0.3973, 0.412], ["As", 0.3787, 0.1271, 0.4071], ["As", 0.1242, 0.8884, 0.4101], ["As", 0.3832, 0.6121, 0.4091], ["As", 0.6462, 0.3526, 0.4178], ["As", 0.8883, 0.1246, 0.4107], ["As", 0.6156, 0.8748, 0.4036], ["As", 0.8802, 0.6259, 0.414], ["In", 0.0015, 0.2572, 0.3653], ["In", 0.2506, 0.0017, 0.3633], ["In", 0.0013, 0.7547, 0.3659], ["In", 0.2492, 0.5004, 0.3639], ["In", 0.5109, 0.2573, 0.366], ["In", 0.756, 0.0041, 0.3652], ["In", 0.4938, 0.7426, 0.3621], ["In", 0.7502, 0.4921, 0.3685], ["As", 0.125, 0.125, 0.3188], ["As", 0.375, 0.375, 0.3188], ["As", 0.125, 0.625, 0.3188], ["As", 0.375, 0.875, 0.3188], ["As", 0.625, 0.125, 0.3188], ["As", 0.875, 0.375, 0.3188], ["As", 0.625, 0.625, 0.3188], ["As", 0.875, 0.875, 0.3188], ["In", 0.0, 0.0, 0.2732], ["In", 0.25, 0.25, 0.2732], ["In", 0.0, 0.5, 0.2732], ["In", 0.25, 0.75, 0.2732], ["In", 0.5, 0.0, 0.2732], ["In", 0.75, 0.25, 0.2732], ["In", 0.5, 0.5, 0.2732], ["In", 0.75, 0.75, 0.2732], ["As", 0.125, 0.375, 0.2277], ["As", 0.375, 0.125, 0.2277], ["As", 0.125, 0.875, 0.2277], ["As", 0.375, 0.625, 0.2277], ["As", 0.625, 0.375, 0.2277], ["As", 0.875, 0.125, 0.2277], ["As", 0.625, 0.875, 0.2277], ["As", 0.875, 0.625, 0.2277], ["In", 0.0, 0.25, 0.1822], ["In", 0.25, 0.0, 0.1822], ["In", 0.0, 0.75, 0.1822], ["In", 0.25, 0.5, 0.1822], ["In", 0.5, 0.25, 0.1822], ["In", 0.75, 0.0, 0.1822], ["In", 0.5, 0.75, 0.1822], ["In", 0.75, 0.5, 0.1822], ["As", 0.125, 0.125, 0.1366], ["As", 0.375, 0.375, 0.1366], ["As", 0.125, 0.625, 0.1366], ["As", 0.375, 0.875, 0.1366], ["As", 0.625, 0.125, 0.1366], ["As", 0.875, 0.375, 0.1366], ["As", 0.625, 0.625, 0.1366], ["As", 0.875, 0.875, 0.1366], ["In", 0.9939, 0.0073, 0.0901], ["In", 0.2585, 0.2376, 0.092], ["In", 0.9944, 0.5048, 0.0924], ["In", 0.253, 0.7499, 0.0901], ["In", 0.5015, 0.9983, 0.0912], ["In", 0.7416, 0.2564, 0.089], ["In", 0.5024, 0.4972, 0.0902], ["In", 0.7523, 0.7506, 0.0928], ["As", 0.1198, 0.3638, 0.0553], ["As", 0.376, 0.113, 0.0435], ["As", 0.1233, 0.882, 0.0442], ["As", 0.3749, 0.6184, 0.0432], ["As", 0.6213, 0.3808, 0.0383], ["As", 0.8673, 0.1331, 0.0403], ["As", 0.6343, 0.878, 0.0461], ["As", 0.8574, 0.6161, 0.0475], ["In", 0.9771, 0.2905, 0.0035], ["In", 0.2459, 0.9946, 0.9943], ["In", 0.0052, 0.7306, 0.0111], ["In", 0.2306, 0.4882, 0.0069], ["In", 0.4744, 0.2611, 0.997], ["In", 0.7168, 0.0288, 0.9981], ["In", 0.5367, 0.72, 0.007], ["In", 0.755, 0.4961, 0.9872], ["Ga", 0.3586, 0.4251, 0.5244], ["O", 0.6678, 0.2748, 0.7946], ["O", 0.4209, 0.5481, 0.9303], ["Ta", 0.3314, 0.2173, 0.6919], ["O", 0.2017, 0.1325, 0.7073], ["O", 0.5971, 0.1374, 0.9774], ["Ga", 0.0743, 0.6357, 0.6934], ["Ga", 0.9455, 0.8235, 0.6116], ["Ta", 0.3135, 0.6267, 0.7211], ["Ta", 0.8278, 0.7638, 0.8385], ["O", 0.9603, 0.6811, 0.7218], ["O", 0.5978, 0.3708, 0.6863], ["O", 0.2692, 0.3508, 0.6793], ["O", 0.1505, 0.6844, 0.4816], ["Ta", 0.9977, 0.3228, 0.78], ["O", 0.1726, 0.4047, 0.6045], ["O", 0.4249, 0.3881, 0.6197], ["O", 0.7609, 0.404, 0.8559], ["Ga", 0.9361, 0.1725, 0.5437], ["O", 0.2256, 0.0596, 0.5624], ["O", 0.4515, 0.8313, 0.971], ["O", 0.5654, 0.9141, 0.7048], ["Ta", 0.2103, 0.2749, 0.9492], ["Ga", 0.916, 0.4192, 0.532], ["Ga", 0.5557, 0.629, 0.5272], ["O", 0.86, 0.2904, 0.5186], ["O", 0.0204, 0.5108, 0.6658], ["O", 0.653, 0.5552, 0.8018], ["O", 0.0748, 0.1233, 0.8727], ["O", 0.8664, 0.2694, 0.7544], ["O", 0.8242, 0.3282, 0.6764], ["O", 0.923, 0.3982, 0.5939], ["O", 0.4091, 0.5421, 0.6897], ["Ga", 0.221, 0.3729, 0.8508], ["O", 0.6612, 0.7984, 0.6362], ["Ga", 0.4183, 0.2617, 0.7945], ["O", 0.0924, 0.5881, 0.9966], ["Ga", 0.7206, 0.6092, 0.7561], ["O", 0.4409, 0.8982, 0.8238], ["Ga", 0.124, 0.4051, 0.6869], ["Ga", 0.7866, 0.9584, 0.8962], ["Ga", 0.2988, 0.3153, 0.606], ["O", 0.2467, 0.8096, 0.5413], ["Ga", 0.6005, 0.6372, 0.8442], ["O", 0.8562, 0.2582, 0.9191], ["Ga", 0.6721, 0.0279, 0.7124], ["Ga", 0.5997, 0.0605, 0.5231], ["O", 0.3626, 0.3769, 0.4727], ["O", 0.9993, 0.4848, 0.8925], ["Ga", 0.936, 0.7728, 0.7608], ["O", 0.1813, 0.5375, 0.712], ["O", 0.579, 0.5716, 0.6316], ["Ta", 0.0137, 0.5401, 0.9457], ["O", 0.3173, 0.3416, 0.984], ["O", 0.7611, 0.779, 0.5033], ["O", 0.4653, 0.0038, 0.5157], ["O", 0.3712, 0.8637, 0.4763], ["O", 0.8543, 0.59, 0.9438], ["O", 0.7824, 0.8029, 0.8987], ["O", 0.0805, 0.9309, 0.5095], ["O", 0.7504, 0.4677, 0.7405], ["O", 0.0683, 0.2519, 0.5547], ["O", 0.6607, 0.0384, 0.7695], ["Ga", 0.1531, 0.1648, 0.8251], ["O", 0.2466, 0.874, 0.9441], ["Ga", 0.3087, 0.5918, 0.8995], ["Ga", 0.971, 0.1717, 0.9123], ["O", 0.3808, 0.233, 0.7428], ["O", 0.0604, 0.9675, 0.8185], ["O", 0.9212, 0.4324, 0.9779], ["O", 0.6656, 0.775, 0.8307], ["O", 0.1482, 0.9969, 0.6358], ["O", 0.2912, 0.5055, 0.8517], ["O", 0.252, 0.129, 0.958], ["O", 0.464, 0.1795, 0.6673], ["Ta", 0.7503, 0.3244, 0.7245], ["O", 0.8028, 0.7218, 0.7805], ["Ga", 0.2127, 0.0197, 0.7468], ["Ta", 0.8272, 0.6803, 0.536], ["Ga", 0.608, 0.2092, 0.6625], ["O", 0.7769, 0.9156, 0.6991], ["O", 0.0571, 0.2144, 0.9549], ["O", 0.4832, 0.3953, 0.7918], ["O", 0.319, 0.9312, 0.666], ["O", 0.5984, 0.6276, 0.4742], ["Ga", 0.202, 0.1889, 0.5351], ["Ga", 0.552, 0.4972, 0.9124], ["Ga", 0.5748, 0.8831, 0.8502], ["O", 0.6482, 0.0515, 0.4718], ["O", 0.8524, 0.7104, 0.5957], ["O", 0.0374, 0.1589, 0.7846], ["Ga", 0.0183, 0.9768, 0.8732], ["O", 0.3228, 0.7506, 0.8857], ["O", 0.1633, 0.1634, 0.4835], ["O", 0.0529, 0.6046, 0.5905], ["Ga", 0.1118, 0.8244, 0.8255], ["O", 0.1736, 0.6201, 0.9199], ["O", 0.0768, 0.3582, 0.7366], ["Ga", 0.6968, 0.1868, 0.578], ["Ga", 0.6844, 0.9446, 0.6187], ["O", 0.0017, 0.8364, 0.6631], ["O", 0.6544, 0.0064, 0.8573], ["O", 0.4963, 0.4903, 0.5213], ["O", 0.6411, 0.6142, 0.8953], ["O", 0.846, 0.6269, 0.8582], ["Ga", 0.2953, 0.0238, 0.6151], ["O", 0.0633, 0.2664, 0.6552], ["O", 0.6525, 0.0351, 0.5755], ["O", 0.8275, 0.1109, 0.8156], ["Ga", 0.7894, 0.3758, 0.6268], ["Ga", 0.8927, 0.4828, 0.8543], ["Ga", 0.8964, 0.07, 0.6215], ["Ta", 0.6752, 0.1257, 0.8138], ["Ta", 0.5652, 0.1201, 0.9206], ["O", 0.5259, 0.8116, 0.8938], ["O", 0.6612, 0.6494, 0.9742], ["Ta", 0.4034, 0.8645, 0.9221], ["O", 0.9217, 0.0231, 0.913], ["O", 0.5314, 0.4653, 0.8582], ["O", 0.9374, 0.4478, 0.8033], ["O", 0.1956, 0.7272, 0.6866], ["Ga", 0.1019, 0.1202, 0.6645], ["O", 0.695, 0.0107, 0.935], ["O", 0.6472, 0.2033, 0.8799], ["O", 0.0634, 0.8375, 0.58], ["O", 0.4756, 0.2348, 0.9325], ["Ga", 0.6688, 0.8053, 0.6927], ["O", 0.2795, 0.5345, 0.545], ["Ga", 0.1427, 0.7694, 0.9249], ["Ta", 0.3854, 0.868, 0.5372], ["O", 0.3942, 0.9402, 0.5881], ["O", 0.8712, 0.9156, 0.8482], ["Ga", 0.9332, 0.9342, 0.6983], ["O", 0.2879, 0.2633, 0.8213], ["O", 0.8409, 0.1905, 0.5945], ["Ga", 0.699, 0.6546, 0.6153], ["O", 0.65, 0.2054, 0.5279], ["O", 0.4574, 0.6571, 0.8275], ["O", 0.9982, 0.0697, 0.5816], ["Ga", 0.0522, 0.3138, 0.604], ["Ga", 0.1038, 0.7816, 0.5228], ["O", 0.4801, 0.7521, 0.5423], ["O", 0.099, 0.849, 0.8803], ["O", 0.6612, 0.2906, 0.617], ["O", 0.8279, 0.5338, 0.5194], ["O", 0.8985, 0.0847, 0.5026], ["O", 0.4492, 0.012, 0.9125], ["Ga", 0.17, 0.8748, 0.6729], ["O", 0.6585, 0.4101, 0.9368], ["O", 0.3654, 0.99, 0.7442], ["O", 0.6648, 0.6715, 0.7121], ["Ga", 0.6323, 0.4088, 0.8198], ["O", 0.0117, 0.7254, 0.9477], ["O", 0.2413, 0.302, 0.8974], ["O", 0.1298, 0.4194, 0.9557], ["Ga", 0.1005, 0.9743, 0.5624], ["O", 0.3106, 0.2891, 0.551], ["O", 0.4909, 0.1339, 0.8115], ["O", 0.9699, 0.7109, 0.522], ["O", 0.9219, 0.9267, 0.7543], ["O", 0.3925, 0.7569, 0.7229], ["Ga", 0.734, 0.3199, 0.9008], ["O", 0.2351, 0.7835, 0.8019], ["O", 0.6707, 0.1856, 0.7133], ["O", 0.277, 0.1768, 0.6314], ["Ga", 0.4164, 0.8952, 0.7049], ["Ga", 0.9442, 0.0358, 0.7928], ["O", 0.053, 0.4695, 0.5196], ["O", 0.675, 0.6464, 0.5615], ["Ga", 0.9447, 0.5462, 0.6191], ["Ta", 0.5054, 0.4648, 0.657], ["O", 0.1171, 0.9333, 0.7209], ["O", 0.9842, 0.7526, 0.8127], ["O", 0.7939, 0.53, 0.629], ["Ga", 0.7423, 0.6812, 0.9279], ["O", 0.6691, 0.0633, 0.6539], ["O", 0.3364, 0.5688, 0.7702], ["Ga", 0.1457, 0.5174, 0.5631], ["O", 0.0932, 0.3169, 0.8286], ["O", 0.9545, 0.0708, 0.6729], ["Ga", 0.3972, 0.0231, 0.7969], ["Ga", 0.3571, 0.7679, 0.8307], ["O", 0.2463, 0.06, 0.7994], ["Ga", 0.4113, 0.513, 0.8154], ["O", 0.8367, 0.9347, 0.6135]]}, "definitions": "The barrier for holes is the channel's valence edge less the insulator's, and that for electrons is the insulator's conduction edge less the channel's. By our own rule, the glass's valence edge passes over one filled level for every 20 anions, which in oxides usually puts it 0.2 to 0.7 eV under the highest, and with nitrogen can put it further. Its conduction edge passes over up to as many empty levels that are spread over fewer than ten atoms.", "run_times": ["r²SCAN and HSE06 on the channel's crystal in our DFT code (8 atoms): 52 s on 16 vCPUs (AMD EPYC).", "melt, quench and vibrations of the glass with PET-MAD, 6 runs (119 atoms): 1,304 to 4,100 s each on 4 vCPUs (AMD EPYC, Intel Xeon).", "r²SCAN relaxation of the glass in our DFT code, 6 runs (119 atoms): 457 to 924 s each on 16 vCPUs (AMD EPYC, Intel Xeon).", "levels of the glass in our DFT code, once with HSE06 and twice with dielectric-dependent PBE0, 6 runs (119 atoms): 410 to 1,255 s each on 16 vCPUs (AMD EPYC, Intel Xeon).", "melt and quench of the insulator on the channel with PET-MAD, 10 runs (273 atoms): 651 to 1,798 s each on 16 vCPUs (AMD EPYC, Intel Xeon).", "r²SCAN relaxation of the stack in our DFT code, 10 runs (273 atoms): 315 to 764 s each on 16 vCPUs (AMD EPYC, Intel Xeon)."]}